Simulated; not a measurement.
{"formula": "RhSnSbO6", "space_group": "P4_2nm", "property": "large polarons", "method": {"name": "r²SCAN, by Fröhlich's model and Feynman's solution of it, from the band masses, the Born charges and the vibrations at Γ", "program": "dft", "known_error": "In our tests on six simple semiconductors and halides, the electrons' coupling lay within 20% of the value that follows from measurements in five (listed by Devreese, arXiv:cond-mat/0004497) and was half of it in CuCl (whose measured phonon we took from memory), and holes, edges of d or f bands and compounds of Pb, Bi or Po weren't tested."}, "notes": ["Spin–orbit coupling is left out. Where an edge is made of the levels of Sn or Sb, other than s levels, it can change that carrier's mass severalfold, and the other values change with the mass.", "Masses are in electron masses, at the polar phonons' energy from each band edge, and α is the Fröhlich coupling. The model leaves out short-range forces, which can trap a carrier whatever its α.", "The remaining notes are on the crystal's structure and ground state.", "In our tests on compounds of Rh, Ir, Pd, Pt or Au with oxygen or a halogen, the gap in r²SCAN was typically 30 to 50% narrower than HSE06's, which may itself be too wide."], "caution": "Some of these results are doubtful; see the notes after them.", "values": {"electron_frohlich_coupling": null, "electron_polaron_binding_meV": null, "electron_polaron_mass_m_e": null, "hole_frohlich_coupling": null, "hole_polaron_binding_meV": null, "hole_polaron_mass_m_e": null, "mean_longitudinal_polar_phonon_meV": 67}, "structure": {"cell": {"a": 4.673, "c": 9.451}, "sites": [["Rh", "2a", 0, 0, 0], ["Sn", "2a", 0, 0, 0.3331], ["Sb", "2a", 0, 0, 0.6657], ["O", "4c", 0.1891, 0.1891, 0.8299], ["O", "4c", 0.193, 0.193, 0.5037], ["O", "4c", 0.1972, 0.1972, 0.1659]], "relaxed_in": "r²SCAN", "starting_structure": "a calculated one from the Alexandria database"}, "ground_state": {"method": "r²SCAN", "program": "dft", "energy_above_hull_meV_per_atom": 2, "magnetic_order": "none"}, "notes_on_the_results": {"notes": ["ε∞ is 5.44 and ε₀ is 10.8, and 1/ε∞ − 1/ε₀, as a mean over directions, is 0.0921. The longitudinal polar modes that screen most lie between 36 and 93 meV.", "Electrons, at Γ: the conductivity mass is 0.34, and α uses ⟨√m⟩² = 0.34. Summed over the polar modes, α is 0.78, and with a mean phonon of 67 meV the length √(ħ/2mω) is 12.9 Å. The polaron is bound by 53.1 meV, and its mass is 0.39. None of these numbers for the electrons counts as a value, since in r²SCAN another valley at A, or a flat stretch of the band, lies within 0.05 eV of their edge, and the model leaves that out.", "Holes, at A: their bands are flat in some direction, so they have no mass, and the model doesn't apply.", "With so narrow a calculated gap, ε∞ and a light band's mass can be far off, and the polarons' values with them."]}, "run_times": {"this_property": ["r²SCAN DFPT Γ-point phonons, permittivity and Born charges with their ground state (18 atoms, 100 k-points, further k-points of its own for the field's response): 2.1 min on 16 vCPUs (Intel Xeon).", "r²SCAN single point with band energies, 6 runs (18 atoms, 75 k-points): from 11 s (bands at 3 k-points) to 30 s (bands at 49 k-points) on 4 vCPUs (Intel Xeon), summing to 2.0 min.", "Together these used 42 vCPU-minutes."]}}